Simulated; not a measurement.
{"formula": "YCoAl2", "space_group": "Cmcm", "property": "Raman spectrum", "method": {"name": "harmonic modes at Γ, from force constants by perturbation theory in r²SCAN", "program": "The DFT code, with our own scripts for the modes and their symmetries", "known_error": "In our tests on 8 metals, half of 23 measured Raman lines were met within 2.1%, but three were 13 to 15% off."}, "notes": ["The lines' areas aren't calculated.", "The k-points can move a metal's low modes far: in our tests a denser mesh raised one by half in one metal, and made a large imaginary one real in another.", "The remaining notes are on the crystal's structure and ground state.", "r²SCAN puts the magnetic metals Cr, Fe and Co too low in energy beside many of their compounds, so one that has been made can seem unstable, most of all where that element is among its competing phases."], "caution": "Some of these results are doubtful; see the notes after them.", "values": {"lines_allowed_by_symmetry": 12, "strongest_line_cm-1": null, "strongest_line_percent_of_area": null, "strongest_line_efficiency_1e-9_per_cm_per_sr": null, "total_efficiency_1e-9_per_cm_per_sr": null, "lines": [{"frequency_cm-1": 114, "symmetry": "B1g", "kinetic_energy_and_motion": "Y 96%"}, {"frequency_cm-1": 133, "symmetry": "Ag", "kinetic_energy_and_motion": "Y 83%"}, {"frequency_cm-1": 144, "symmetry": "B3g", "kinetic_energy_and_motion": "Y 94%"}, {"frequency_cm-1": 162, "symmetry": "Ag", "kinetic_energy_and_motion": "Co 93%"}, {"frequency_cm-1": 181, "symmetry": "B1g", "kinetic_energy_and_motion": "Co 85%"}, {"frequency_cm-1": 206, "symmetry": "B3g", "kinetic_energy_and_motion": "Co 64%, Al 34%"}, {"frequency_cm-1": 254, "symmetry": "B3g", "kinetic_energy_and_motion": "Al 78%, Co 19%"}, {"frequency_cm-1": 263, "symmetry": "Ag", "kinetic_energy_and_motion": "Al 89%"}, {"frequency_cm-1": 289, "symmetry": "B3g", "kinetic_energy_and_motion": "Al 85%"}, {"frequency_cm-1": 323, "symmetry": "B2g", "kinetic_energy_and_motion": "Al 100%"}, {"frequency_cm-1": 331, "symmetry": "B1g", "kinetic_energy_and_motion": "Al 86%"}, {"frequency_cm-1": 356, "symmetry": "Ag", "kinetic_energy_and_motion": "Al 99%"}], "optical_modes_by_where_symmetry_allows_them": {"Raman": "4Ag + 3B1g + B2g + 4B3g", "infrared": "3B1u + 3B2u + 2B3u", "neither Raman nor infrared": "Au"}}, "structure": {"cell": {"a": 4.004, "b": 10.134, "c": 6.959}, "sites": [["Y", "4c", 0, 0.0581, 0.25], ["Co", "4c", 0, 0.7843, 0.25], ["Al", "8f", 0, 0.3352, 0.0568]], "relaxed_in": "r²SCAN", "starting_structure": "a calculated one from the Materials Project"}, "ground_state": {"method": "r²SCAN", "program": "dft", "energy_above_hull_meV_per_atom": 15, "magnetic_order": "none"}, "notes_on_the_results": {"notes": ["In r²SCAN the crystal has no gap, so any laser would be in resonance.", "A separate calculation of its harmonic spectrum, by frozen waves, found no imaginary mode at its own wavevectors."]}, "run_times": {"this_property": ["r²SCAN DFPT Γ-point phonons with their ground state (8 atoms, 600 k-points): 3.8 min on 16 vCPUs (AMD EPYC)."]}}